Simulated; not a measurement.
{"series": "Capture at the levels of Ga_Ti in rutile TiO₂", "what_changes": "the charge", "about": "These values are gathered from the members' own records, and the series may have further members that aren't given here. A pair of members is compared in the methods that have both. The methods disagree on it if two put it in opposite orders, each by more than any stated margin, and it's otherwise too close to tell if one is within that margin. Signs are counted likewise. A percentage is null where the mean size is within the margin. Agreement between methods doesn't show that they're right.", "quantities": [{"quantity": "the level above the valence band, in eV", "methods_and_checks": ["DFT, in supercells of 120 to 224 sites, with the screened hybrid HSE06, r²SCAN with 1/ε∞ of exact exchange (DD-r²SCAN), the middle-range hybrid HISS and plain r²SCAN. Each has its own band edges and its own curves, along the line between the two charges' minima. A small v is a vacancy. HSE06's levels passed their lab check, missing 55 measured ones, mostly in Si, Ge and GaN, by 0.13 eV on average (10% of the gap), while HISS's and r²SCAN's failed it. HSE06's differences within a host missed by 0.14 eV, nearly their own mean size, its only three in oxides were about 0.4 eV too shallow, and no gate oxide or silicon nitride was checked."], "members": [{"member": "(+1/0)", "note": "Its own record has further notes."}, {"member": "(0/-1)", "note": "Its own record has further notes.", "HSE06": 0.32, "DD-r²SCAN": 0.39, "HISS": 0.85}]}, {"quantity": "the mean of the two charges' relaxation energies, in eV", "methods_and_checks": ["DFT, in supercells of 120 to 224 sites, with the screened hybrid HSE06, r²SCAN with 1/ε∞ of exact exchange (DD-r²SCAN), the middle-range hybrid HISS and plain r²SCAN. Each has its own band edges and its own curves, along the line between the two charges' minima. A small v is a vacancy. These missed their lab check: 20 in HSE06, mostly in GaN, were too large by 0.17 eV on average (53% of their mean), as an offset and not a factor, though changes within a host were good to 28%."], "members": [{"member": "(+1/0)", "note": "Its own record has further notes. HSE06's, DD-r²SCAN's and HISS's rest on an extended curve."}, {"member": "(0/-1)", "note": "Its own record has further notes. HSE06's, DD-r²SCAN's and HISS's rest on an extended curve.", "HSE06": 1.32, "DD-r²SCAN": 1.28, "HISS": 1.57}]}, {"quantity": "the classical barrier to capturing an electron, in eV, where the level is in the gap and the curves give one under 2.5", "methods_and_checks": ["DFT, in supercells of 120 to 224 sites, with the screened hybrid HSE06, r²SCAN with 1/ε∞ of exact exchange (DD-r²SCAN), the middle-range hybrid HISS and plain r²SCAN. Each has its own band edges and its own curves, along the line between the two charges' minima. A small v is a vacancy. These missed their lab check: half of 16 in HSE06 were 0.12 to 2.3 eV where the measured activation energy is under 0.09, so a high one doesn't show that the real capture is slow."], "members": [{"member": "(+1/0)", "note": "Its own record has further notes. HSE06's, DD-r²SCAN's and HISS's rest on an extended curve."}, {"member": "(0/-1)", "note": "Its own record has further notes."}]}, {"quantity": "the classical barrier to capturing a hole, in eV, where the level is in the gap and the curves give one under 2.5", "methods_and_checks": ["DFT, in supercells of 120 to 224 sites, with the screened hybrid HSE06, r²SCAN with 1/ε∞ of exact exchange (DD-r²SCAN), the middle-range hybrid HISS and plain r²SCAN. Each has its own band edges and its own curves, along the line between the two charges' minima. A small v is a vacancy. These missed their lab check: half of 16 in HSE06 were 0.12 to 2.3 eV where the measured activation energy is under 0.09, so a high one doesn't show that the real capture is slow."], "members": [{"member": "(+1/0)", "note": "Its own record has further notes. HSE06's, DD-r²SCAN's and HISS's rest on an extended curve."}, {"member": "(0/-1)", "note": "Its own record has further notes. HSE06's, DD-r²SCAN's and HISS's rest on an extended curve."}]}]}